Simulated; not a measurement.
{"formula": "Ca3BiP", "space_group": "C2/c", "property": "Bader charges", "method": {"name": "r²SCAN+rVV10, with Bader's analysis of the density", "program": "our DFT code", "known_error": "In our tests on over 100 crystals, our DFT code's and VASP's mean charges of an element differed by 0.01 e in the median, and by about 0.3 e at most, in perchlorates, where our DFT code's match a calculation with all the electrons."}, "notes": ["A Bader charge is not an oxidation state: in a salt it's usually smaller, and in an alloy it also counts how the atoms share the space.", "Our own script averages the atoms' charges, and gives any maximum of the density on a bond between two like atoms of a non-metal or metalloid to those atoms.", "The values leave out spin–orbit coupling.", "The remaining notes are on the crystal's structure and ground state.", "Without spin–orbit coupling, the gap in r²SCAN+rVV10 of a compound of Pb, Bi or Po can be far wider than the real one, as it is in PbTe and Bi₂Te₃.", "With spin–orbit coupling a gap in r²SCAN+rVV10 is usually too narrow, so it needn't be nearer the real one than the gap without."], "caution": "The crystal's structure or ground state is in some doubt; see the notes after the results.", "values": {"mean_charges_e": {"Ca": 1.41, "Bi": -2.05, "P": -2.17}, "mean_basin_volumes_Å3": {"Ca": 16.3, "Bi": 65.9, "P": 41.5}}, "structure": {"cell": {"a": 13.306, "b": 7.585, "c": 13.103, "beta": 109.11}, "sites": [["Ca", "8f", 0.0771, 0.2338, 0.0764], ["Ca", "8f", 0.1493, 0.4703, 0.8309], ["Ca", "8f", 0.1596, 0.0326, 0.3642], ["Bi", "8f", 0.1328, 0.2096, 0.6295], ["P", "4c", 0.25, 0.25, 0], ["P", "4e", 0, 0.2682, 0.25]], "relaxed_in": "r²SCAN+rVV10", "starting_structure": "a calculated one from the Alexandria database"}, "ground_state": {"method": "r²SCAN+rVV10", "program": "our DFT code", "energy_above_hull_meV_per_atom": 23, "magnetic_order": "none"}, "notes_on_the_results": {"notes": ["The remaining notes are on the crystal's structure and ground state.", "The crystal lies 23 meV per atom above another structure of this formula, one from OQMD in space group Pnma."]}, "run_times": {"this_property": ["Our DFT code, r²SCAN+rVV10 single point with Bader charges (20 atoms, 64 k-points): 17 s on 16 vCPUs (AMD EPYC)."]}}